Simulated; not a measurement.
{"formula": "InN", "space_group": "P6_3mc", "property": "the elastic constants, and the bulk, shear and Young's moduli", "method": {"name": "small strains, starting from the crystal as relaxed in BEEF-vdW", "program": "VASP 6.6.1", "run_in": "BEEF-vdW", "as_run": ["VASP strained the relaxed crystal, in BEEF-vdW."], "in_general": "The cell is strained slightly along each independent direction, its atoms are relaxed, and the elastic constants are read from the stresses, in the ground state's own method and magnetic order. The moduli are Hill's means for a dense polycrystal at 0 K. They say how a perfect crystal gives at first, and nothing of when it yields or breaks. Our DFT code, VASP or ABINIT gives the forces and stresses, and our own scripts fit the constants to them. Outside our DFT code they also relax the atoms, and they correct VASP's stress for its cutoff."}, "notes": ["VASP strained the relaxed crystal, in BEEF-vdW."], "values": {"bulk_modulus_in_GPa": 115, "shear_modulus_in_GPa": 53, "Young's_modulus_in_GPa": 138}, "structure": {"cell": {"a": 3.595, "c": 5.819}, "sites": [["In", "2b", "1/3", "2/3", 0], ["N", "2b", "1/3", "2/3", 0.3784]], "relaxed_in": "BEEF-vdW", "starting_structure": "a measured one from the Crystallography Open Database"}, "notes_on_the_results": {"notes": ["Elastic constants in GPa (atoms relaxed under strains of about 2%, x along a and y in the plane of a and b): C₁₁ = 193, C₁₂ = 86.5, C₁₃ = 69.8, C₃₃ = 200, C₄₄ = 46.6.", "A polycrystal, by Hill's mean: bulk modulus 115 GPa, shear modulus 52.9 GPa, Young's modulus 138 GPa, Poisson's ratio 0.30."]}, "run_times": {"this_calculation": ["The learned potential PET-OMat, finite-difference Hessian to precondition DFT's relaxation, 4 runs (4 atoms): 9 s each on 4 vCPUs (AMD EPYC), summing to 36 s.", "VASP, BEEF-vdW relaxation in a fixed cell for the elastic constants, 4 runs (4 atoms, 5,733 k-points, 3 steps): 4.3 to 17 min each on 16 vCPUs (AMD EPYC), summing to 42 min.", "Together these used 11 vCPU-hours."]}}